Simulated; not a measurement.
{"formula": "Dy5Ni2Sb", "space_group": "I4/mcm", "property": "Raman spectrum", "method": {"name": "harmonic modes at Γ, from force constants by perturbation theory in r²SCAN", "program": "Our DFT code, with our own scripts for the modes and their symmetries", "known_error": "In our tests on 8 metals, half of 23 measured Raman lines were met within 2.1%, but three were 13 to 15% off."}, "notes": ["Only a few kinds of bond are examined in naming a mode's motion, so it may also stretch others.", "The lines' areas aren't calculated.", "The k-points can move a metal's low modes far: in our tests a denser mesh raised one by half in one metal, and made a large imaginary one real in another.", "Our tests of these vibrations against measurement had no crystal with a partly filled 4f shell in the core.", "The values leave out spin–orbit coupling.", "The remaining notes are on the crystal's structure and ground state.", "Dy is calculated as trivalent, with its 4f electrons held in the core, so their moment and levels are left out. Its PAW file is pslibrary's, regenerated with an added f projector that was set by agreement with VASP.", "The ground state's values with spin–orbit coupling are our DFT code's without it, plus the changes that VASP finds in r²SCAN, since our DFT code can't add it with our PAW files that hold 4f electrons in the core."], "caution": "Some of these results are doubtful; see the notes after them.", "structure": {"cell": {"a": 7.632, "c": 13.153}, "sites": [["Dy", "4c", 0, 0, 0], ["Dy", "16l", 0.1564, 0.6564, 0.1361], ["Ni", "8h", 0.3695, 0.8695, 0], ["Sb", "4a", 0, 0, 0.25]], "relaxed_in": "r²SCAN", "starting_structure": "a calculated one from the Materials Project"}, "values": {"lines_allowed_by_symmetry": 13, "strongest_line_cm-1": null, "strongest_line_percent_of_area": null, "strongest_line_efficiency_1e-9_per_cm_per_sr": null, "total_efficiency_1e-9_per_cm_per_sr": null, "lines": [{"frequency_cm-1": 61, "symmetry": "Eg", "kinetic_energy_and_motion": "Dy 97%"}, {"frequency_cm-1": 68, "symmetry": "Eg", "kinetic_energy_and_motion": "Dy 68%, Sb 29%"}, {"frequency_cm-1": 86, "symmetry": "B1g", "kinetic_energy_and_motion": "Dy 93%; stretches Dy–Sb"}, {"frequency_cm-1": 88, "symmetry": "A1g", "kinetic_energy_and_motion": "Dy 89%"}, {"frequency_cm-1": 89, "symmetry": "B2g", "kinetic_energy_and_motion": "Dy 83%, Ni 17%"}, {"frequency_cm-1": 90, "symmetry": "Eg", "kinetic_energy_and_motion": "Dy 93%"}, {"frequency_cm-1": 109, "symmetry": "B2g", "kinetic_energy_and_motion": "Dy 92%"}, {"frequency_cm-1": 110, "symmetry": "A1g", "kinetic_energy_and_motion": "Dy 74%, Ni 26%"}, {"frequency_cm-1": 122, "symmetry": "B1g", "kinetic_energy_and_motion": "Ni 93%"}, {"frequency_cm-1": 122, "symmetry": "Eg", "kinetic_energy_and_motion": "Sb 59%, Dy 38%; stretches Dy–Sb"}, {"frequency_cm-1": 134, "symmetry": "A1g", "kinetic_energy_and_motion": "Ni 64%, Dy 36%"}, {"frequency_cm-1": 141, "symmetry": "Eg", "kinetic_energy_and_motion": "Ni 90%"}, {"frequency_cm-1": 148, "symmetry": "B2g", "kinetic_energy_and_motion": "Ni 74%, Dy 26%"}], "optical_modes_by_where_symmetry_allows_them": {"Raman": "3A1g + 2B1g + 3B2g + 5Eg", "infrared": "4A2u + 7Eu", "neither Raman nor infrared": "2A1u + 3A2g + 3B1u + B2u"}}, "ground_state": {"method": "r²SCAN", "program": "our DFT code", "energy_above_hull_meV_per_atom": 11, "magnetic_order_without_4f_moments": "none"}, "notes_on_the_results": {"notes": ["In r²SCAN the crystal has no gap, so any laser would be in resonance.", "The lowest frequency is too near zero to tell whether the crystal would distort, since for such a vibration a real one under 20 cm⁻¹ can't be told from an imaginary one.", "A separate calculation of its harmonic spectrum, by frozen waves, found no imaginary mode at its own wavevectors."]}, "run_times": {"this_property": ["Our DFT code, r²SCAN DFPT Γ-point phonons with their ground state (16 atoms, 245 k-points): 69 min on 16 vCPUs (Intel Xeon)."]}}